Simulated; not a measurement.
{"film": "amorphous In–Ga–Zn oxide (In:Ga:Zn = 1:3:2)", "defect": "one added H", "method": "Plane-wave PAW DFT in VASP 6.6.1, with the potentials In_d, Ga_d_GW, Zn, O and H, at 450 eV, in a periodic amorphous cell of about 72 metal atoms, made self-consistent at the one k-point (¼, ¼, ¼). Each run begins with a rough one in PBEsol, which in a charged cell gives a BRMIX warning, as it starts from neutral atoms. Every run is a single point at a structure that r²SCAN relaxed in our DFT code, in a cell that a learned potential had quenched. A defect's structure is a minimum from a search about one site. It needn't be the lowest there, nor its charge the stable one. The cell has one defect for about 100 O, and a uniform background cancels any charge. Its O are matched to the perfect film's by the least movement, which also names any vacant site, and a distance from the defect is from the nearest of that site and its H. r²SCAN and LAK are meta-GGAs, and HSE06 is a screened hybrid. A quadrupole coupling, as NMR sees it, is C_Q = eQV_zz/h, where V_zz is the largest principal value in size of the electric field gradient at the nucleus, with the atoms at rest and no spin. η is that tensor's asymmetry, from 0 to 1, and near 1 the sign of C_Q means little. Q is 2.85783 for ²H, −25.58 for ¹⁷O, 772 for ¹¹⁵In, 107 for ⁷¹Ga and 122 for ⁶⁷Zn, in mb (Pyykkö, Mol. Phys. 116, 1328, 2018), the last good to 8%. The cores are frozen, so their polarisation is left out. The atoms described are any H, any hydroxyl's O, the nearest metal to any H on metal and, where electrons are trapped, the nearby metal or pair of metals whose spheres gain most s electrons in r²SCAN. Beside an H, those must also match the metals that hold the electrons in our DFT code. If that leaves no O or no metal, the most changed one is added, which is that within 4 Å whose 1s level the defect moves most, up or down. In, Ga and Zn count as bonded to O within 2.65, 2.35 and 2.5 Å, and to H within 2.45, 2.2 and 2.25, and H to O within 1.3.", "film's_making": "The film is modelled by 8 cubic, periodic and stoichiometric cells of 168 atoms, with no surface and no hydrogen of their own. A learned potential cooled each from a melt, at 10 K/ps from 1,900 to 700 K, at no pressure. r²SCAN relaxed the cells to zero pressure, though a cube keeps a shear stress of about 1 GPa, and aged them: it put a vacancy (neutral, and +2) or a proton at each O, or a hydride beside each metal atom, relaxed, undid that and relaxed again, and kept any form that was over 0.04 eV lower with no O–O or metal–metal bond. A wider search can still find lower ones. A sputtered or ALD film isn't made so, and its structure may differ.", "known_errors": "Against PySCF's r²SCAN with all electrons in 11 small molecules, the gradients at In, Ga and Zn were on average 10 to 12% too small with the usual potentials, and 2 to 4% with semicore ones, which free the next s and p shells. With either they were about 4% too small at O, and 3% too large at H. In four cells of amorphous InGaZnO₄, semicore potentials raised In's by 10%, Ga's by 9% and Zn's by 4%. No value here is corrected for that. In five defects' cells with the usual potentials, a cutoff of 600 eV or four k-points moved an element's in r²SCAN by under 1% on average. No larger cell was tried, and no second code has repeated a film.", "lab_check": "Against seven measured couplings of Zn, Ga and O in crystalline oxides and hydroxides, r²SCAN's median miss was 20%, which misses our bar of 15%, LAK's 20% and HSE06's 18%. r²SCAN's were 20 to 26% too small at three Ga, 43% at the one Zn, and up to 17% too large at three O. With semicore potentials, which we tried afterwards, its median miss was 18%. We found none at In or H, or in a film.", "series": "Quadrupole couplings: added H atoms in amorphous In–Ga–Zn oxide (In:Ga:Zn = 1:3:2)", "cell": {"name": "cell 4, site 126", "atoms_with_no_defect": "In12 Ga36 Zn24 O96", "side_Å": 12.92, "film's_density_g/cm³": 5.48}, "charge": "−1", "hydrogen_is": "H on metal", "atoms_within_4_Å_of_the_defect_or_described_below,_by_their_numbers_in_this_cell,_xyz_in_Å": "H 168: 0.00 0.00 0.00; Zn 67: 0.77 -0.78 1.18; In 10: -0.48 1.98 0.26; O 126: -2.31 -0.37 0.28; Ga 37: -1.76 -0.96 -1.36; O 90: 1.26 1.91 -0.88; O 140: 1.91 -2.01 0.18; O 164: 1.96 0.80 1.85; O 134: -0.86 1.52 2.27; O 98: -0.51 -2.24 -1.74; O 128: -1.81 0.58 -2.37; Ga 12: 1.30 -2.33 -1.55; Ga 43: 2.61 1.87 0.37; O 139: 0.29 -1.93 2.63; O 93: -2.43 2.29 -0.29; O 159: 2.20 -0.96 -2.40; Ga 39: 0.75 1.49 3.12; Zn 64: -2.86 -1.29 1.90; Ga 23: -3.52 1.01 0.49; Zn 69: 3.73 -0.74 -1.19", "about_this_form": ["This form came from a search for H on metal, which usually isn't the lowest at this charge: in r²SCAN a hydroxyl beside a metal–metal bond is often lower.", "The film doesn't go back once this defect is undone, so its changes include a lasting rearrangement."], "nuclei": [{"nucleus": "²H of atom 168", "is": "an H on metal", "neighbours_(and_how_many_O_each_metal_has)": "Zn at 1.61 Å (3 O), In at 2.06 Å (4 O); nearest O at 2.35 and 2.45 Å", "C_Q_MHz": {"r²SCAN": 0.058, "LAK": 0.059, "HSE06": 0.059}, "η": {"r²SCAN": 0.52, "LAK": 0.54, "HSE06": 0.53}}, {"nucleus": "¹⁷O of atom 126", "is": "the most changed O within 4 Å", "neighbours_(and_how_many_O_each_metal_has)": "Ga at 1.83 Å (4 O), Ga at 1.85 Å (4 O), Zn at 1.94 Å (5 O)", "from_the_defect_Å": 2.35, "in_the_perfect_film": "Ga at 1.86 Å (4 O), Zn at 2.00 Å (4 O), Zn at 2.13 Å (4 O), In at 2.27 Å (5 O)", "moved_from_there_Å": 1.28, "in_the_perfect_film_in_r²SCAN": {"C_Q_MHz": -2.62, "η": 0.6}, "C_Q_MHz": {"r²SCAN": 4.72, "LAK": 4.55, "HSE06": 4.81}, "η": {"r²SCAN": 0.85, "LAK": 0.85, "HSE06": 0.87}}, {"nucleus": "⁶⁷Zn of atom 67", "is": "the nearest metal to an H on metal", "neighbours": "O at 1.91, 1.95 and 2.10 Å; H at 1.61 Å; nearest metal Ga at 2.99 Å", "from_the_defect_Å": 1.61, "in_the_perfect_film": "O at 1.92, 1.93, 2.00 and 2.06 Å; nearest metal Ga at 3.06 Å", "moved_from_there_Å": 0.15, "in_the_perfect_film_in_r²SCAN": {"C_Q_MHz": 10.9, "η": 0.28}, "C_Q_MHz": {"r²SCAN": -22.8, "LAK": -23.3, "HSE06": -24.0}, "η": {"r²SCAN": 0.65, "LAK": 0.65, "HSE06": 0.64}}], "other_atoms_within_4_Å": {"columns": "the atom (and its neighbours), its distance from the defect in Å, C_Q in MHz in the perfect film in r²SCAN, the same here in r²SCAN, LAK and HSE06, and η here in r²SCAN", "rows": ["In 10 (4 O and 1 H, was 5 O) 2.06 -154 -210 -207 -220 0.19", "Ga 37 (4 O) 2.43 16.2 -11.3 -11.4 -11.9 0.18", "O 90 (InGaZn) 2.45 4.96 5.78 5.50 5.90 0.16", "O 140 (Ga2Zn) 2.78 4.76 4.46 4.16 4.63 0.79", "O 164 (Ga2Zn2) 2.81 -2.40 -2.91 -2.80 -3.02 0.66", "O 134 (InGaZn) 2.87 5.01 5.10 4.73 5.31 0.24", "O 98 (Ga2Zn) 2.88 4.69 5.23 4.86 5.43 0.66", "O 128 (InGa2) 3.04 5.37 5.38 5.08 5.57 0.51", "Ga 12 (4 O) 3.09 13.5 12.6 12.5 13.0 0.10", "Ga 43 (4 O) 3.23 20.0 18.6 18.6 19.4 0.77", "O 139 (GaZn2) 3.27 4.00 4.40 4.10 4.56 0.47", "O 93 (In2GaZn) 3.35 -2.34 3.88 -3.76 4.04 0.98", "O 159 (Ga2Zn) 3.39 5.68 5.78 5.41 5.96 0.65", "Ga 39 (4 O) 3.54 -14.0 -15.0 -14.9 -15.6 0.58", "Zn 64 (5 O, was 4 O) 3.66 -32.3 19.8 20.1 20.0 0.21", "Ga 23 (4 O) 3.69 26.8 -15.3 -15.5 -16.2 0.70", "Zn 69 (4 O) 3.99 -12.3 -11.9 -12.0 -12.3 0.61"]}, "run_times": ["r²SCAN ground state, with core levels and field gradients, in VASP, 2 runs (168 to 169 atoms): 820 to 1,161 s each on 16 vCPUs (AMD EPYC, Intel Xeon).", "LAK ground state, with core levels and field gradients, in VASP (169 atoms): 1,123 s on 16 vCPUs (AMD EPYC).", "HSE06 ground state, with core levels and field gradients, in VASP (169 atoms): 4,408 s on 16 vCPUs (AMD EPYC)."]}